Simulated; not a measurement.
{"formula": "Bi2CoMnO6", "space_group": "C2/c", "property": "magnetic ordering temperature, exchange couplings and magnons", "method": {"name": "r²SCAN+U (U = 2.3 eV on Co and 1.7 eV on Mn) fit to collinear orders' energies, with a classical Monte Carlo", "program": "The DFT code and UppASD 6.0.2", "known_error": "On oxides and fluorides with a U it was mostly too low, and came within a quarter of the measured ordering temperature for 7 of 9 in our first test but only 1 of 11 in a second, where it gave 0.1 to 2 times the measured one, and it was far too high for a ferromagnetic iodide."}, "notes": ["These values belong to the calculated collinear order, which may well not be the real one, and another order would have others.", "The couplings are from the energies of collinear orders, with the relaxed crystal held. 23 runs were made, in cells of up to 40 atoms. The k-meshes have 24 to 48 points.", "The model leaves out anisotropy, which can hold a collinear order against a small gain.", "The Curie–Weiss temperature is much rougher than an ordering temperature, and can have the wrong sign where couplings compete.", "A coupling's neighbours are the number of such pairs that an atom of its first site has, on average.", "With the same couplings, quantum spins S would have mean-field and Curie–Weiss temperatures (S + 1)/S times as large as these classical ones.", "With a U the couplings and magnons may still be too strong. Classical spins order too low, which can hide that in the temperature.", "The values leave out spin–orbit coupling.", "The remaining notes are on the crystal's structure and ground state.", "In our tests on oxides, the gap in r²SCAN with a U missed measured ones by 0.5 eV on average, and was about as often too wide as too narrow.", "r²SCAN+U can choose the wrong magnetic order, or give one to a crystal that really has none."], "structure": {"cell": {"a": 9.548, "b": 5.445, "c": 9.645, "beta": 107.97}, "sites": [["Bi", "8f", 0.1328, 0.2183, 0.6251], ["Co", "4e", 0, 0.2428, 0.25], ["Mn", "4c", 0.25, 0.25, 0], ["O", "8f", 0.0921, 0.1922, 0.0808], ["O", "8f", 0.1522, 0.0412, 0.8413], ["O", "8f", 0.1617, 0.4628, 0.3879]], "relaxed_in": "r²SCAN+U (U = 2.3 eV on Co and 1.7 eV on Mn)", "starting_structure": "a calculated one from the Materials Project"}, "values": {"curie_temperature_K": null, "mean_field_temperature_K": null, "curie_weiss_temperature_K": 192, "model_keeps_the_order": false, "magnon_bandwidth_meV": null, "mean_spins_with_what_they_induce_μB": {"Co": 3.0, "Mn": 3.0}, "chief_couplings": [{"pair": "Co–Mn", "distance_Å": 3.89, "neighbours": 2, "J_meV": 11.9}, {"pair": "Co–Mn", "distance_Å": 3.89, "neighbours": 2, "J_meV": 4.2}, {"pair": "Co–Mn", "distance_Å": 3.95, "neighbours": 2, "J_meV": 10.2}, {"pair": "Co–Mn", "distance_Å": 6.65, "neighbours": 2, "J_meV": 0.09}, {"pair": "Co–Co", "distance_Å": 5.44, "neighbours": 2, "J_meV": -0.17}, {"pair": "Co–Co", "distance_Å": 5.5, "neighbours": 4, "J_meV": 0.38}, {"pair": "Co–Co", "distance_Å": 5.5, "neighbours": 2, "J_meV": -0.15}, {"pair": "Co–Co", "distance_Å": 7.76, "neighbours": 2, "J_meV": -3.0}, {"pair": "Mn–Mn", "distance_Å": 5.44, "neighbours": 2, "J_meV": 0.38}, {"pair": "Mn–Mn", "distance_Å": 5.5, "neighbours": 2, "J_meV": 0.43}, {"pair": "Mn–Mn", "distance_Å": 5.54, "neighbours": 4, "J_meV": -0.6}, {"pair": "Mn–Mn", "distance_Å": 5.64, "neighbours": 2, "J_meV": -0.39}]}, "ground_state": {"method": "r²SCAN+U", "program": "dft", "energy_above_hull_meV_per_atom": 22, "magnetic_order": "ferromagnetic"}, "notes_on_the_results": {"notes": ["They are fitted to E = −Σ J e·e over pairs of unit vectors, so a positive J favours parallel spins. There are 16 couplings, out to 7.8 Å, which take in those of longer bonds. Of the couplings, 4 are too small to tell from none, and taken as none. The fit has no separate term for 2 bonds within that reach. The fit misses the energies by 0.10 meV per spin, where those energies span 53 meV per spin.", "All of one atom's couplings add up to: Co +47.8, Mn +51.6 meV.", "Cooled in UppASD, the model ends in a spiral with a period of about 29 Å, 0.27 meV per spin below this order. That gain is 1.1% of the cooled state's energy. In that state the Co–Mn pairs at 3.89 Å that are parallel in this order have a mean cosine of +0.84, and the Co–Co pairs at 7.76 Å that are parallel in this order have a mean cosine of −0.11.", "In a classical Monte Carlo (UppASD) the cooled state orders at 118 K, against 194 K in mean field. Since that state isn't the collinear order that was calculated, neither of its temperatures is given as a value.", "The remaining notes are on the crystal's structure and ground state.", "The crystal's relaxation began in space group C2 with 20 atoms in the primitive cell, and ended within 0.03 Å of the higher symmetry of space group C2/c."]}, "run_times": {"this_property": ["r²SCAN+U single point, 2 runs (20 atoms, 48 k-points, spin-polarised): 43 to 48 s each on 4 vCPUs (AMD EPYC).", "r²SCAN+U single point, 21 runs (spin-polarised): from 33 s to 2.7 min (both of those: 40 atoms, 24 k-points) on 16 vCPUs (AMD EPYC), summing to 28 min.", "UppASD, classical Heisenberg Monte Carlo temperature scan with the model's ground state (4 spins and 36 couplings per cell, supercells of some thousands of spins): 58 s on 16 vCPUs (AMD EPYC).", "Together these used 7.9 vCPU-hours."]}}